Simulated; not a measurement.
{"title": "On NiF₂(110), one Ni atom takes 1 PMe₃", "sort": "ligand addition", "process": "A model of a step in thermal atomic layer etching. Materials and reagents are varied systematically, so this pair needn't be a known or workable etch.", "surface": "NiF₂(110). The reacting atom is one of the top Ni atoms, chosen for its low coordination. It starts with 5 F as neighbours, of which no F is terminal.", "notation": "Each energy is that of its equation's right side less the left, so it's negative where energy is released. What isn't in square brackets is a gas. PMe₃ is trimethylphosphine.", "series": [{"series": "On fluorides and fluorinated surfaces, a metal atom takes 1 PMe₃", "what_changes": "the surface", "here": "NiF₂(110)"}, {"series": "On the (110) face of a rutile difluoride, a metal atom takes 1 PMe₃", "what_changes": "the compound", "here": "NiF₂"}, {"series": "On NiF₂(110), one Ni atom takes 1 of a neutral base", "what_changes": "the ligand", "here": "PMe₃"}, {"series": "On NiF₂(110), one Ni atom takes one PMe₃ after another", "what_changes": "their number", "here": 1}], "method": {"slab": "The slab was cut from the crystal, at r²SCAN+rVV10's lattice, as a stoichiometric and nonpolar one whose ending the learned potential PET-MAD chose. Both its sides were relaxed in r²SCAN+rVV10 before its lowest atoms were held. Its ions start in high spin, in an antiferromagnetic order. The searches for lower electronic states keep that order, and no Hubbard U is used. For this record DFT relaxed all but the 30 held atoms of the slab's 108 (Ni₃₆F₇₂), in a periodic cell of 11.26 by 11.26 Å at 109° (1.20 nm²) that is 30 Å high.", "dft": "Plane-wave PAW DFT in our DFT code, with a cutoff of 570 eV (around which the plane waves fade out), the Γ point alone, Gaussian smearing of 0.02 eV and a dipole correction. Each gas is one molecule in a box, at the same cutoff. Structures were converged on r²SCAN+rVV10's own forces, to 0.03 eV/Å unless a doubt says otherwise, by our optimiser, in which a learned potential only chooses the next point. Each energy is then a single point with a search for lower electronic states, magnetic ones included. The values in HSE06-D3(BJ), rev-vdW-DF2, RPBE and ωB97M-V are such single points on r²SCAN+rVV10's structures, and not those methods' own minima or saddles. RPBE has no dispersion term, so can put a state that dispersion binds, as it does a large adsorbed molecule, far too high.", "search": "Each changed surface was searched with the potential PET-MAD-S 1.6, learned from r²SCAN without spin, with D3(BJ) added, in 288 to 528 relaxations from random starts, short hot dynamics, ligands placed anew and hops of anions. That potential was shown Mg in place of Ni, and Zn for the reacting atom, and in a second search Ni itself there, for low spin. The lowest forms were then annealed and ranked again by a second learned potential, for further starts. Only forms in which every ligand is whole and bonded to the reacting atom, and no other metal atom has moved by over 1.6 Å, were counted. Those counts include a deeper search, from new starts and with more moves of anions, for the surface without its Ni atom and 2 F. The vacancy was also searched without the limit on moves. More starts were then made from these states' forms and their relatives' (with other ligands, or more or fewer, on this slab or a like one), and most were first relaxed and ranked with a second learned potential. Such a start led DFT to the given form of [the surface without its Ni atom and 2 F]. This record's counts and times leave out that ranking, and the starts that weren't kept. Molecules' shapes and spins were searched with the learned potential OrbMol-v2. DFT relaxed the lowest one or few of each, and its own lowest is given. A lower form may exist.", "crystal": "The bulk crystal is NiF₂ in the space group P4_2/mnm, relaxed in r²SCAN+rVV10, with a 5×5×7 mesh of k-points. It starts as an antiferromagnet, and its largest moment in μB ends at 1.8 in HSE06-D3(BJ), 1.6 in RPBE, 1.6 in rev-vdW-DF2, 1.7 in r²SCAN+rVV10 and 1.8 in ωB97M-V."}, "known_errors": ["This sort of step hasn't been checked against measurements on surfaces.", "A search with twice the effort and another seed led DFT to a form of one of the changed surfaces over 0.1 eV lower in 11 of 46 repeated cases (by up to 1.33 eV). Those repeats were made without any deeper search. On halides, slabs with 1.5 to 2.1 times the atoms changed 12 cases' energies by 0.076 eV on average (2.1% of their mean size), and by at most 0.22. VASP, on the same structures and where it found the same total moments, changed 26 cases' energies by 0.035 eV on average (1.3% of their mean size), and by at most 0.18. A finer k-mesh changed 24 cases' energies by 0.007 eV on average (0.2% of their mean size), and by at most 0.08.", "With two or more ligands on the atom, one search alone can miss a far lower form. ", "Molecules and crystals passed our check of the changes between like cases, against measured or tabulated enthalpies, which include the vibrations that these energies lack. r²SCAN+rVV10's mean errors, with their shares of the enthalpies' mean size, were 0.17 eV (5%) for 19 sublimations of halides, 0.10 eV (9%) for 13 gaseous dimers and adducts, 0.31 eV (33%) for 9 gas reactions that each exchange two to four F for Cl (half of it from InF₃ alone) and 0.33 eV (35%) for 4 reactions that form gaseous acetylacetonates. In the first two groups its values mostly lie above the enthalpies. On r²SCAN+rVV10's structures the four shares were 4, 8, 50 and 52% in HSE06-D3(BJ); 11, 10, 39 and 46% in rev-vdW-DF2; 43, 42, 41 and 53% in RPBE; 4, 5, 35 and 24% in ωB97M-V.", "Energies are electronic ones, extrapolated to no smearing, with no zero-point, thermal or entropy terms and no spin–orbit coupling. They hold for this slab and coverage, and the slab's size wasn't varied for this case.", "These are differences between minima. No barrier was calculated, nor any decomposition of the ligands, and each gas is the one written molecule, though some would condense or form larger ones."], "doubts": ["Some of these results are doubtful; see the notes after them."], "values": [{"quantity": "energy to take up the last ligand", "definition": "[the starting surface] + PMe₃ → [the surface with 1 PMe₃ on its Ni atom]", "eV": {"r²SCAN+rVV10": -2.27, "HSE06-D3(BJ)": -2.07, "rev-vdW-DF2": -2.17, "RPBE": -1.09, "ωB97M-V": -2.06}, "agreement": "The 4 methods with dispersion agree on the sign, and span 0.21 eV, or 9% of r²SCAN+rVV10's value. RPBE, without dispersion, has the same sign as r²SCAN+rVV10."}, {"quantity": "energy for the atom to leave with its ligands", "definition": "[the surface with 1 PMe₃ on its Ni atom] → [the surface without its Ni atom and 2 F] + NiF₂(PMe₃)", "eV": {"r²SCAN+rVV10": 6.15, "HSE06-D3(BJ)": 5.87, "rev-vdW-DF2": 4.33, "RPBE": 2.41, "ωB97M-V": 6.31}, "agreement": "The 4 methods with dispersion agree on the sign, and span 1.98 eV, or 32% of r²SCAN+rVV10's value. RPBE, without dispersion, has the same sign as r²SCAN+rVV10."}, {"quantity": "energy for the atom to leave as its plain halide", "definition": "[the starting surface] → [the surface without its Ni atom and 2 F] + NiF₂", "eV": {"r²SCAN+rVV10": 5.49, "HSE06-D3(BJ)": 5.05, "rev-vdW-DF2": 3.97, "RPBE": 2.62, "ωB97M-V": 5.47}, "agreement": "The 4 methods with dispersion agree on the sign, and span 1.52 eV, or 28% of r²SCAN+rVV10's value. RPBE, without dispersion, has the same sign as r²SCAN+rVV10."}, {"quantity": "energy of the whole removal from this site", "definition": "[the starting surface] + PMe₃ → [the surface without its Ni atom and 2 F] + NiF₂(PMe₃)", "eV": {"r²SCAN+rVV10": 3.88, "HSE06-D3(BJ)": 3.79, "rev-vdW-DF2": 2.16, "RPBE": 1.32, "ωB97M-V": 4.25}, "agreement": "The 4 methods with dispersion agree on the sign, and span 2.09 eV, or 54% of r²SCAN+rVV10's value. RPBE, without dispersion, has the same sign as r²SCAN+rVV10."}, {"quantity": "energy of the vacancy's healing", "definition": "[the surface without its Ni atom and 2 F] → [the surface without its Ni atom and 2 F, with its other metal atoms free to change sites]", "eV": {"HSE06-D3(BJ)": -0.96, "rev-vdW-DF2": -0.67, "RPBE": -0.61, "ωB97M-V": -1.03}}, {"quantity": "energy of the whole removal from the bulk crystal", "definition": "[one Ni atom's share of the bulk crystal] + PMe₃ → NiF₂(PMe₃)", "eV": {"r²SCAN+rVV10": 1.91, "HSE06-D3(BJ)": 1.98, "rev-vdW-DF2": 0.64, "RPBE": 0.23, "ωB97M-V": 2.26}, "agreement": "The 4 methods with dispersion agree on the sign, and span 1.62 eV, or 85% of r²SCAN+rVV10's value. RPBE, without dispersion, has the same sign as r²SCAN+rVV10."}], "notes": ["For NiF₂(PMe₃), a form whose total moment is 2 μB larger lies only 0.03 eV higher in r²SCAN+rVV10. The other methods didn't calculate it.", "The energies of leaving and removal are to the vacancy at the atom's own site. Adding the energy of healing gives them once its neighbours have moved.", "HSE06-D3(BJ)'s values are less sure, since the program warned of the surface without its Ni atom and 2 F (dispersion reference change)."], "states": {"about": "All of these are r²SCAN+rVV10's, unless a key names another method. An atom's number is its place in the cell, and a bonded neighbour is any atom within about 1.3 times the sum of the covalent radii. Atoms' moments are Hirshfeld's. A slab's gap and edges are those of the whole thin slab at its k-points, surface states and underside included, so they aren't the material's own. Where a molecule has no bound empty level, its LUMO is a state of its box. The dipole is the whole cell's, and is positive where its positive end is on top. Numbers differ from state to state. Positions are those of the reacting atom, its ligands and their bonded neighbours, or of the atoms around a vacancy, with the vacuum along +z.", "each": [{"state": "the starting surface", "formula": "Ni₃₆F₇₂", "bonded_neighbours_Å": {"Ni36": "F79 1.94, F92 1.97, F89 1.97, F96 1.97, F82 1.97"}, "bonds_that_tie_it_to_the_surface_Å": {"Ni36": [1.94, 1.97, 1.97, 1.97, 1.97]}, "bader_charges_e": {"Ni36": 1.47}, "moments_muB": {"cell": 0.0, "Ni36": 1.75, "sizes on the other Ni": "1.72 to 1.75"}, "gap_eV": {"r²SCAN+rVV10": 1.68, "HSE06-D3(BJ)": 4.32}, "band_edges_from_the_vacuum_eV": {"r²SCAN+rVV10": {"highest_filled": -7.09, "lowest_empty": -5.41}, "HSE06-D3(BJ)": {"highest_filled": -8.61, "lowest_empty": -4.3}}, "dipole_e_Å": 0.01, "positions_Å": "Ni36 -0.57 4.46 13.76; F79 -0.59 4.43 11.82; F82 -2.53 4.34 13.92; F89 1.39 4.58 13.86; F92 -1.09 6.36 13.86; F96 -0.04 2.57 13.92"}, {"state": "the surface with 1 PMe₃ on its Ni atom", "formula": "Ni₃₆PC₃H₉F₇₂", "other_starts_relaxed_by_dft_lie_higher_by_eV": [0.0, 0.0, 0.0], "bonded_neighbours_Å": {"Ni36": "F92 2.03, F82 2.03, F96 2.03, F89 2.04, F79 2.08, P109 2.31"}, "bonds_that_tie_it_to_the_surface_Å": {"Ni36": [2.03, 2.03, 2.03, 2.04, 2.08]}, "ligands'_bonds_to_metal_atoms_Å": ["PMe₃: P109–Ni36 2.31"], "rise_from_its_starting_place_Å": 0.21, "bader_charges_e": {"Ni36": 1.27, "P109": 1.81, "sum over the ligands": 0.35}, "moments_muB": {"cell": 0.0, "Ni36": 1.66, "sizes on the other Ni": "1.72 to 1.75"}, "gap_eV": {"r²SCAN+rVV10": 1.57, "HSE06-D3(BJ)": 3.56}, "band_edges_from_the_vacuum_eV": {"r²SCAN+rVV10": {"highest_filled": -5.87, "lowest_empty": -4.3}, "HSE06-D3(BJ)": {"highest_filled": -6.76, "lowest_empty": -3.2}}, "dipole_e_Å": 0.79, "positions_Å": "Ni36 -0.55 4.49 13.97; F79 -0.59 4.43 11.90; F82 -2.58 4.37 13.90; F89 1.47 4.60 13.74; F92 -1.10 6.44 13.75; F96 0.00 2.54 13.90; P109 -0.45 4.60 16.28; C110 -0.98 6.18 16.99; C111 -1.44 3.38 17.18; C112 1.23 4.32 16.91; H113 -2.02 6.36 16.74; H114 -0.38 6.99 16.59; H115 -0.89 6.15 18.08; H116 -1.31 3.53 18.26; H117 -2.49 3.48 16.92; H118 -1.13 2.37 16.91; H119 1.55 3.30 16.65; H120 1.26 4.42 17.99; H121 1.93 5.03 16.46"}, {"state": "PMe₃", "formula": "PC₃H₉", "bader_charges_e": {"P1": 1.6}}, {"state": "the surface without its Ni atom and 2 F", "formula": "Ni₃₅F₇₀", "other_starts_relaxed_by_dft_lie_higher_by_eV": [0.14, 0.14, 0.57], "bonded_neighbours_Å": {"F78": "Ni16 1.91, Ni18 1.91", "F91": "Ni27 1.89, Ni30 1.90", "F88": "Ni25 1.89, Ni35 1.90", "F81": "Ni21 1.89, Ni30 1.90", "F95": "Ni19 1.89, Ni35 1.90", "Ni27": "F91 1.89, F98 1.91, F92 1.96, F89 2.01, F90 2.06", "Ni25": "F88 1.89, F97 1.91, F86 1.96, F89 2.01, F87 2.06", "Ni21": "F81 1.89, F96 1.91, F83 1.96, F80 2.01, F82 2.06"}, "moments_muB": {"cell": -2.0, "sizes on the other Ni": "1.72 to 1.76"}, "gap_eV": {"r²SCAN+rVV10": 1.38, "HSE06-D3(BJ)": 4.0}, "dipole_e_Å": 0.45, "positions_Å": "Ni21 -3.81 2.78 13.78; Ni25 2.66 6.13 13.78; Ni27 -0.04 8.06 13.78; F78 -0.59 4.43 11.79; F81 -2.70 4.29 13.97; F88 1.55 4.61 13.94; F91 -1.11 6.51 13.94; F95 -0.04 2.39 13.97"}, {"state": "NiF₂(PMe₃)", "formula": "NiPC₃H₉F₂", "other_starts_relaxed_by_dft_lie_higher_by_eV": [0.03], "bonded_neighbours_Å": {"Ni1": "F2 1.74, F3 1.75, P4 2.04"}, "bader_charges_e": {"Ni1": 0.81, "F2": -0.69, "F3": -0.7, "P4": 2.07}, "homo_lumo_gap_eV": {"r²SCAN+rVV10": 1.92, "HSE06-D3(BJ)": 4.4}, "positions_Å": "Ni1 8.88 6.41 7.24; F2 7.50 6.56 6.18; F3 10.35 6.00 8.11; P4 8.54 8.00 8.46; C5 7.04 8.92 8.05; C6 9.91 9.19 8.43; C7 8.40 7.51 10.19; H8 7.11 9.27 7.02; H9 6.91 9.76 8.73; H10 6.19 8.25 8.11; H11 9.74 9.99 9.15; H12 10.00 9.61 7.43; H13 10.82 8.65 8.67; H14 9.29 6.94 10.45; H15 8.30 8.38 10.84; H16 7.53 6.86 10.32"}, {"state": "NiF₂", "formula": "NiF₂", "bonded_neighbours_Å": {"Ni1": "F3 1.70, F2 1.70"}, "bader_charges_e": {"Ni1": 1.26, "F3": -0.63}, "moments_muB": {"molecule": 2.0, "Ni1": 1.64, "F2": 0.18, "F3": 0.18}}, {"state": "the surface without its Ni atom and 2 F, with its other metal atoms free to change sites", "formula": "Ni₃₅F₇₀", "other_starts_relaxed_by_dft_lie_higher_by_eV": [0.0], "bonded_neighbours_Å": {"Ni27": "F91 1.92, F78 1.94, F81 1.98, F99 1.99, F97 2.00", "F78": "Ni27 1.94, Ni16 2.00, Ni18 2.00", "F91": "Ni27 1.92, Ni30 1.92", "F81": "Ni30 1.97, Ni27 1.98, Ni21 2.00", "Ni35": "F74 1.94, F85 1.96, F99 1.96, F93 1.99, F97 1.99", "Ni19": "F95 1.92, F98 1.96, F80 2.02, F94 2.04, F64 2.05, F99 2.05", "Ni25": "F89 1.89, F88 1.92, F86 1.97, F87 2.02, F97 2.03", "F88": "Ni25 1.92, Ni23 1.96"}, "moments_muB": {"cell": -2.0, "sizes on the other Ni": "1.72 to 1.77"}, "gap_eV": {"r²SCAN+rVV10": 1.51, "HSE06-D3(BJ)": 4.19}, "dipole_e_Å": 0.5}]}, "notes_on_the_results": {"doubts": ["The single point of NiF₂(PMe₃) has a force of 0.27 eV/Å, where the run that made its structure had 0.01."]}, "run_times": ["r²SCAN+rVV10 relaxation in our DFT code, with the learned potential PET-MAD choosing the steps, 11 runs (105 to 121 atoms): 235 to 772 s each on 16 vCPUs (AMD EPYC, AMD EPYC 9755, Intel Xeon).", "r²SCAN+rVV10 single point in our DFT code, with a search for lower electronic states, 11 runs (105 to 121 atoms): 169 to 547 s each on 16 vCPUs (AMD EPYC, AMD EPYC 9755, Intel Xeon).", "search for low forms with the learned potential PET-MAD and D3(BJ), 7 runs (105 to 121 atoms): 1,141 to 3,221 s each on 16 vCPUs (AMD EPYC, Intel Xeon).", "rev-vdW-DF2 single point in our DFT code, with a search for lower electronic states, 4 runs (105 to 121 atoms): 124 to 186 s each on 16 vCPUs (AMD EPYC, AMD EPYC 9755, Intel Xeon).", "RPBE single point in our DFT code, with a search for lower electronic states, 4 runs (105 to 121 atoms): 64 to 189 s each on 16 vCPUs (AMD EPYC, AMD EPYC 9755, AMD EPYC 9R45, Intel Xeon).", "HSE06-D3(BJ) single point in our DFT code, with a search for lower electronic states, 2 runs (105 to 108 atoms): 355 to 1,352 s each on 16 vCPUs (AMD EPYC, Intel Xeon).", "ωB97M-V single point in our DFT code, with a search for lower electronic states, 2 runs (105 to 108 atoms): 1,122 to 6,798 s each on 16 vCPUs (AMD EPYC, Intel Xeon).", "anneals by molecular dynamics, and relaxations with a learned potential, and not DFT, 3 runs (105 to 121 atoms): 107 to 163 s each on one shared H100.", "HSE06-D3(BJ) single point in our DFT code, with a search for lower electronic states, 2 runs (105 to 121 atoms): 24 s each on one H100.", "ωB97M-V single point in our DFT code, with a search for lower electronic states, 2 runs (105 to 121 atoms): 47 to 53 s each on one H100.", "search for a molecule's low forms with the learned potential OrbMol-v2, 3 runs (3 to 16 atoms): 17 to 86 s each on 8 vCPUs (AMD EPYC).", "r²SCAN+rVV10 relaxation of a molecule in our DFT code, with the learned potential OrbMol-v2 choosing the steps, 4 runs (3 to 16 atoms): 23 to 412 s each on 16 vCPUs (AMD EPYC, Intel Xeon).", "r²SCAN+rVV10 single point of a molecule in our DFT code, with a search for lower electronic states, 3 runs (3 to 16 atoms): 38 to 263 s each on 8 vCPUs (AMD EPYC, Intel Xeon).", "rev-vdW-DF2 single point of a molecule in our DFT code, with a search for lower electronic states, 3 runs (3 to 16 atoms): 22 to 150 s each on 8 vCPUs (AMD EPYC, Intel Xeon).", "RPBE single point of a molecule in our DFT code, with a search for lower electronic states, 3 runs (3 to 16 atoms): 13 to 74 s each on 8 vCPUs (AMD EPYC, AMD EPYC 9755).", "HSE06-D3(BJ) single point of a molecule in our DFT code, with a search for lower electronic states (13 atoms): 32 s on 8 vCPUs (AMD EPYC).", "ωB97M-V single point of a molecule in our DFT code, with a search for lower electronic states (13 atoms): 83 s on 8 vCPUs (AMD EPYC).", "r²SCAN+rVV10 single point of a molecule in our DFT code, with a search for lower electronic states (16 atoms): 197 s on 16 vCPUs (Intel Xeon).", "HSE06-D3(BJ) single point of a molecule in our DFT code, with a search for lower electronic states (16 atoms): 25 s on one H100.", "ωB97M-V single point of a molecule in our DFT code, with a search for lower electronic states (16 atoms): 39 s on one H100.", "HSE06-D3(BJ) single point of a molecule in our DFT code, with a search for lower electronic states (3 atoms): 16 s on one H200.", "ωB97M-V single point of a molecule in our DFT code, with a search for lower electronic states (3 atoms): 18 s on one H200.", "r²SCAN+rVV10 single point of the bulk crystal in our DFT code, with a search for lower electronic states (6 atoms): 13 s on 16 vCPUs (Intel Xeon).", "rev-vdW-DF2 single point of the bulk crystal in our DFT code, with a search for lower electronic states (6 atoms): 5 s on 16 vCPUs (AMD EPYC).", "RPBE single point of the bulk crystal in our DFT code, with a search for lower electronic states (6 atoms): 11 s on 16 vCPUs (AMD EPYC).", "HSE06-D3(BJ) single point of the bulk crystal in our DFT code, with a search for lower electronic states (6 atoms): 12 s on one H100.", "ωB97M-V single point of the bulk crystal in our DFT code, with a search for lower electronic states (6 atoms): 13 s on one H100."]}